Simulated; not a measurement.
{"formula": "BaYCuTeSe2", "space_group": "Cmcm", "property": "band gap", "method": {"name": "HSE06, without phonons or spin–orbit coupling, but for the values that name the coupling", "program": "dft", "known_error": "In our tests on 80 compounds of Cu or Ag, HSE06 missed the measured gap by 0.35 eV on average, and was usually too narrow."}, "notes": ["The change that spin–orbit coupling makes to the gap is from HSE06 made self-consistent with it.", "Coordinates of k are in the reciprocal axes of the conventional cell."], "structure": {"cell": {"a": 4.211, "b": 14.361, "c": 11.127}, "sites": [["Ba", "4c", 0, 0.2317, 0.25], ["Y", "4a", 0, 0, 0], ["Cu", "4c", 0, 0.5294, 0.25], ["Te", "4c", 0, 0.9194, 0.25], ["Se", "8f", 0, 0.3729, 0.5679]], "relaxed_in": "r²SCAN+rVV10", "starting_structure": "a calculated one from the Open Quantum Materials Database"}, "values": {"band_gap_eV": 1.45, "gap_type": "indirect", "valence_top_at": "Γ", "conduction_bottom_at": "zone-boundary point k = (0, 1, 0)", "least_direct_gap_eV": 1.65, "least_direct_gap_at": "zone-boundary point k = (0, 1, 0)", "band_gap_with_spin_orbit_eV": 1.32, "least_direct_gap_with_spin_orbit_eV": 1.5}, "ground_state": {"method": "r²SCAN+rVV10", "program": "dft", "energy_above_hull_meV_per_atom": 33, "band_gap_eV": 0.97, "band_gap_with_spin_orbit_eV": 0.88, "magnetic_order": "none"}, "run_times": {"this_property": ["HSE06 single point with band energies (12 atoms, 81 k-points, bands at 3 k-points): 64 s on 16 vCPUs (AMD EPYC).", "HSE06 single point (12 atoms, 12 k-points): 15 s on 16 vCPUs (AMD EPYC).", "HSE06+SOC single point (12 atoms, 12 k-points): 73 s on 16 vCPUs (AMD EPYC).", "Together these used 41 vCPU-minutes."]}}